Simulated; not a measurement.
{"property": "binding energies and charge levels of a defect pair", "host": "monoclinic HfO₂", "formula": "HfO2", "space_group": "P2_1/c", "defect": "W on a site of Hf next to a vacancy of O", "symbol": "W_Hf–v_O", "method": "The defects' values and the gaps are calculated by DFT, and not measured. The main ones are the hybrid HSE06's, with PBE0's and r²SCAN's beside them where those were obtained. The program is the DFT code, a plane-wave PAW code, at 420 eV, with one mean-value k-point in each supercell. In every functional the cell is held at r²SCAN's lattice, and the host's sites and the distances between them are r²SCAN's. At each charge r²SCAN relaxed many starts in the small cell (sites, bonds made or broken, spins and random moves), and the best of those in the main cell. HSE06 then relaxed the best few at the charges that might be stable, with further starts where a carrier might settle on one atom. PBE0, whose gap is wider, relaxed HSE06's lowest states again. Charged cells have Kumagai and Oba's correction (Phys. Rev. B 89, 195205), by our own code, with the static permittivity. Band edges are the perfect crystal's in the same functional, a hybrid's from a coarse mesh plus r²SCAN's change to a fine one, and they aren't shifted to the measured gap. As a check of the size, r²SCAN's lowest structures were relaxed again in the large cell. There is no spin–orbit coupling, dispersion term or vibrational energy. Each run's spin is collinear and fixed. Open shells with no net spin were tried only on dangling bonds in a covalent crystal, or where some moments had turned over by themselves. Holes on separate anions were mostly tried only with parallel spins, so their net spin is undecided.", "known_error": "Against 60 measured levels of pairs, most of them in Si and none a deep one in an oxide, this method's HSE06 missed by 0.09 eV on average and by at most 0.42, so close levels or spins may be in the wrong order, and 14 of the 60 came out metastable or at or beyond a band's edge. Against 18 measured binding energies HSE06 missed by 0.21 eV on average and by at most 0.74, nearly always binding too strongly. Other functionals' values weren't checked against measurements. Levels in wide-gap oxides and nitrides are probably less sure, since they move with the share of exact exchange. The large cell moved about 95% of r²SCAN's levels and bindings by 0.09 eV or less, though it tends to move a layered host's further. Searching 61 defects again, with three times the random moves, found a lower state in HSE06 for 5 of them, by 0.2 to 0.5 eV, and at 7 of 183 stable charges.", "definitions": "The two parts are nearest neighbours of their kinds of site, and an interstitial lies beside its partner or on an atom beside it. A binding energy is the separate parts' energy less the pair's, so it's positive where they attract. At a fixed charge the parts share it in the cheapest way that their counted states allow, which may leave a hole (h⁺) or an electron (e⁻) to the crystal. At a given Fermi level each has its own stable charge, and electrons come and go at that level. A neutral defect is the lowest of its neutral state and its charged ones with their carriers given to the crystal, at the band's edge or self-trapped. Each charge has the lowest sites, shape and spin that were found for it, so a level may join states on unlike sites. Levels are thermodynamic. Stable charges, structures and unlabelled values are HSE06's. A level at or just beyond an edge is of a localised state, and may lie inside the real gap, above all where HSE06's is too narrow. Another functional's values are for the same charges, from its own valence band, and may lie outside its own gap. They're left out where no such state was obtained in it, or its lowest isn't counted. A state isn't counted if a carrier has over 30% of its weight spread on the far half of the atoms, so shallow, hydrogen-like levels are missing, and such a donor or acceptor shows as charged across the gap. Nor is one in which the host breaks down at an extreme charge, by joining its anions with more holes than the parts bring or by further atoms leaving their sites, though most that have a milder charge's shape do count, as do most pairs with v_O at +2. Such states weren't searched in full. A state's energy is its cell's less the perfect cell's, with its electrons exchanged at the valence band's top and no reservoir for its atoms. Its nearest atoms are in Å from its middle. An atom's moment is the spin in its share of the cell, which can be a neighbour's dangling bond's. A small v is a vacancy.", "notes_with_values_in_HSE06_unless_they_name_another_method": ["Some of these results are doubtful; see the notes after them."], "band_gap_eV": {"HSE06": 5.69, "PBE0": 6.45, "r2SCAN": 4.59}, "binding_energies": {"at_fixed_charge": [{"reaction": "W_Hf(+2) + v_O(+2) → W_Hf–v_O(+4)", "binding_eV": {"HSE06": -0.73, "PBE0": -0.74, "r2SCAN": -0.75, "r2SCAN_in_the_large_cell": -0.72}}, {"reaction": "W_Hf(+1) + v_O(+2) → W_Hf–v_O(+3)", "binding_eV": {"HSE06": -0.17, "PBE0": -0.18, "r2SCAN": -0.12, "r2SCAN_in_the_large_cell": -0.12}}, {"reaction": "W_Hf(0) + v_O(+2) → W_Hf–v_O(+2)", "binding_eV": {"HSE06": 0.16, "PBE0": 0.16, "r2SCAN": 0.28, "r2SCAN_in_the_large_cell": 0.27}}, {"reaction": "W_Hf(0) + v_O(+1) → W_Hf–v_O(+1)", "binding_eV": {"HSE06": 0.55, "PBE0": 0.54, "r2SCAN": 0.63, "r2SCAN_in_the_large_cell": 0.62}}, {"reaction": "W_Hf(0) + v_O(0) → W_Hf–v_O(0)", "binding_eV": {"HSE06": 0.83, "PBE0": 0.83, "r2SCAN": 0.88, "r2SCAN_in_the_large_cell": 0.88}}, {"reaction": "W_Hf(-1) + v_O(0) → W_Hf–v_O(-1)", "binding_eV": {"HSE06": 1.09, "PBE0": 1.08, "r2SCAN": 1.24, "r2SCAN_in_the_large_cell": 1.24}}, {"reaction": "W_Hf(-1) + v_O(-1) → W_Hf–v_O(-2)", "binding_eV": {"HSE06": 1.56, "PBE0": 1.55, "r2SCAN": 1.71, "r2SCAN_in_the_large_cell": 1.71}}, {"reaction": "W_Hf(-1) + v_O(-2) → W_Hf–v_O(-3)", "binding_eV": {"HSE06": 2.22, "PBE0": 2.22, "r2SCAN": 2.32, "r2SCAN_in_the_large_cell": 2.29}}], "by_fermi_level_in_HSE06": [{"fermi_level": "the host's own trapped hole's", "reaction": "W_Hf(+2) + v_O(+2) → W_Hf–v_O(+4)", "binding_eV": {"HSE06": -0.73}}, {"fermi_level": "mid-gap", "reaction": "W_Hf(+1) + v_O(+2) → W_Hf–v_O(+3)", "binding_eV": {"HSE06": -0.17}}, {"fermi_level": "the conduction band's bottom", "reaction": "W_Hf(-3) + v_O(-2) → W_Hf–v_O(-3) + 2 e⁻", "binding_eV": {"HSE06": 1.91}}], "between_neutral_defects_in_HSE06": {"binding_eV": {"HSE06": 0.83}, "with_their_carriers_in_the_crystal": []}, "further_apart_in_r2SCAN": {"charge": 4, "about": "Some pairings beyond nearest neighbours, on the nearest pair's kinds of site, each relaxed once at its spin, with no search. A negative energy means that it's bound more strongly.", "pairings": [{"sites_apart_Å": 3.57, "energy_above_the_nearest_pair_eV": {"r2SCAN": -0.06}}, {"sites_apart_Å": 3.73, "energy_above_the_nearest_pair_eV": {"r2SCAN": -0.12}}, {"sites_apart_Å": 3.92, "energy_above_the_nearest_pair_eV": {"r2SCAN": -0.01}}, {"sites_apart_Å": 4.28, "energy_above_the_nearest_pair_eV": {"r2SCAN": -0.2}}, {"sites_apart_Å": 4.52, "energy_above_the_nearest_pair_eV": {"r2SCAN": -0.13}}, {"sites_apart_Å": 4.77, "energy_above_the_nearest_pair_eV": {"r2SCAN": -0.17}}, {"sites_apart_Å": 4.87, "energy_above_the_nearest_pair_eV": {"r2SCAN": -0.22}}, {"sites_apart_Å": 4.98, "energy_above_the_nearest_pair_eV": {"r2SCAN": -0.21}}]}}, "stable_charges_in_HSE06": [4, 3, 2, 1, 0, -1, -2, -3], "charge_transition_levels": [{"transition": "(+4/+3)", "above_valence_band_eV": {"HSE06": 2.23, "PBE0": 2.6, "r2SCAN": 1.6, "r2SCAN_in_the_large_cell": 1.62}, "below_conduction_band_in_HSE06_eV": 3.45}, {"transition": "(+3/+2)", "above_valence_band_eV": {"HSE06": 3.13, "PBE0": 3.52, "r2SCAN": 2.41, "r2SCAN_in_the_large_cell": 2.41}, "below_conduction_band_in_HSE06_eV": 2.55}, {"transition": "(+2/+1)", "above_valence_band_eV": {"HSE06": 3.24, "PBE0": 3.63, "r2SCAN": 2.5, "r2SCAN_in_the_large_cell": 2.49}, "below_conduction_band_in_HSE06_eV": 2.44}, {"transition": "(+1/0)", "above_valence_band_eV": {"HSE06": 3.73, "PBE0": 4.12, "r2SCAN": 3.04, "r2SCAN_in_the_large_cell": 3.03}, "below_conduction_band_in_HSE06_eV": 1.95}, {"transition": "(0/-1)", "above_valence_band_eV": {"HSE06": 4.65, "PBE0": 5.05, "r2SCAN": 3.85, "r2SCAN_in_the_large_cell": 3.86}, "below_conduction_band_in_HSE06_eV": 1.03}, {"transition": "(-1/-2)", "above_valence_band_eV": {"HSE06": 4.85, "PBE0": 5.25, "r2SCAN": 4.0, "r2SCAN_in_the_large_cell": 4.0}, "below_conduction_band_in_HSE06_eV": 0.84}, {"transition": "(-2/-3)", "above_valence_band_eV": {"HSE06": 4.99, "PBE0": 5.38, "r2SCAN": 4.15, "r2SCAN_in_the_large_cell": 4.18}, "below_conduction_band_in_HSE06_eV": 0.7}], "parts_alone": {"W_Hf": {"stable_charges_in_HSE06": [2, 1, 0, -1, -3], "charge_transition_levels": [{"transition": "(+2/+1)", "above_valence_band_eV": {"HSE06": 2.79, "PBE0": 3.16, "r2SCAN": 2.22, "r2SCAN_in_the_large_cell": 2.22}, "below_conduction_band_in_HSE06_eV": 2.9}, {"transition": "(+1/0)", "above_valence_band_eV": {"HSE06": 3.46, "PBE0": 3.85, "r2SCAN": 2.8, "r2SCAN_in_the_large_cell": 2.8}, "below_conduction_band_in_HSE06_eV": 2.22}, {"transition": "(0/-1)", "above_valence_band_eV": {"HSE06": 4.91, "PBE0": 5.31, "r2SCAN": 4.21, "r2SCAN_in_the_large_cell": 4.21}, "below_conduction_band_in_HSE06_eV": 0.78}, {"transition": "(-1/-3)", "above_valence_band_eV": {"HSE06": 5.53, "PBE0": 5.93, "r2SCAN": 4.78, "r2SCAN_in_the_large_cell": 4.81}, "below_conduction_band_in_HSE06_eV": 0.15}], "levels_of_metastable_charges_between": [{"transition": "(-2/-3)", "above_valence_band_eV": {"HSE06": 5.29, "PBE0": 5.68, "r2SCAN": 4.73, "r2SCAN_in_the_large_cell": 4.78}, "below_conduction_band_in_HSE06_eV": 0.4}]}, "v_O": {"stable_charges_in_HSE06": [2, 1, 0, -1, -2], "charge_transition_levels": [{"transition": "(+2/+1)", "above_valence_band_eV": {"HSE06": 3.63, "PBE0": 4.01, "r2SCAN": 2.85, "r2SCAN_in_the_large_cell": 2.85}, "below_conduction_band_in_HSE06_eV": 2.05}, {"transition": "(+1/0)", "above_valence_band_eV": {"HSE06": 4.02, "PBE0": 4.4, "r2SCAN": 3.3, "r2SCAN_in_the_large_cell": 3.3}, "below_conduction_band_in_HSE06_eV": 1.67}, {"transition": "(0/-1)", "above_valence_band_eV": {"HSE06": 5.32, "PBE0": 5.72, "r2SCAN": 4.47, "r2SCAN_in_the_large_cell": 4.47}, "below_conduction_band_in_HSE06_eV": 0.37}, {"transition": "(-1/-2)", "above_valence_band_eV": {"HSE06": 5.64, "PBE0": 6.05, "r2SCAN": 4.76, "r2SCAN_in_the_large_cell": 4.76}, "below_conduction_band_in_HSE06_eV": 0.05}]}}, "states": [{"method": "HSE06", "charge": 4, "stable_for_fermi_levels_eV": [0.0, 2.23], "net_spin_μB": 0, "structure": "One W lies on a 7-fold site of Hf, with 6 O at 1.81 to 2.02 Å. A 4-fold site of O is empty, 2.43 Å from the W. Of the host's other atoms, these have drawn apart: Hf–O from 2.05 to 2.86 Å.", "energy_eV": {"HSE06": 5900.036}, "of_which_Kumagai_Oba_correction_eV": 0.948, "nearest_atoms": ["W 0.58 -0.56 0.91", "O 1.16 0.78 -0.16", "O 2.13 -1.52 1.01", "O -0.25 -1.46 -0.57", "O 1.28 0.17 2.56", "O -0.93 0.56 1.51", "O -0.45 -1.97 1.92", "Hf -1.33 -0.99 -2.48", "Hf 1.11 1.82 -2.01", "Hf -1.76 2.22 0.34", "O -0.19 0.65 -3.35", "O -0.10 3.12 -0.70", "O -3.30 0.97 -0.03", "O -2.39 2.76 -1.58", "O -2.93 0.19 -2.62"], "next_state_found": {"method": "HSE06", "higher_by_eV": {"HSE06": 0.02}, "net_spin_μB": 0, "structure": "One W lies on a 7-fold site of Hf, with 6 O at 1.82 to 2.01 Å. A 3-fold site of O is empty, 2.28 Å from the W. Of the host's other atoms, these have drawn apart: Hf–O from 2.14 to 3.05 Å."}}, {"method": "HSE06", "charge": 3, "stable_for_fermi_levels_eV": [2.23, 3.13], "net_spin_μB": 1, "structure": "One W lies on a 7-fold site of Hf, with 6 O at 1.87 to 2.12 Å. A 3-fold site of O is empty, 2.32 Å from the W. Its largest moments, in μB, are 0.73 on W.", "energy_eV": {"HSE06": 5902.269}, "of_which_Kumagai_Oba_correction_eV": 0.459, "nearest_atoms": ["W -0.98 0.60 -0.16", "O 0.38 1.72 -0.79", "O -2.31 1.59 0.81", "O -1.37 -0.85 -1.40", "O -0.03 1.04 1.58", "O -1.90 1.54 -1.73", "O -1.75 -0.96 1.04", "O 2.93 -1.04 0.96", "Hf 2.27 -2.27 -0.65", "Hf 1.72 0.14 2.18", "O 1.34 -1.32 -2.26", "O 0.42 -3.09 -0.75", "O 0.55 -1.42 2.73", "O 2.74 1.59 0.88"], "next_state_found": {"method": "HSE06", "higher_by_eV": {"HSE06": 0.12}, "net_spin_μB": 1, "structure": "One W lies on a 7-fold site of Hf, with 6 O at 1.83 to 2.08 Å. A 3-fold site of O is empty, 2.28 Å from the W. Its largest moments, in μB, are 0.75 on W."}}, {"method": "HSE06", "charge": 2, "stable_for_fermi_levels_eV": [3.13, 3.24], "net_spin_μB": 2, "structure": "One W lies on a 7-fold site of Hf, with 6 O at 1.92 to 2.22 Å. A 3-fold site of O is empty, 2.22 Å from the W. Its largest moments, in μB, are 1.35 on W, 0.11 on O and 0.10 on O.", "energy_eV": {"HSE06": 5905.401}, "of_which_Kumagai_Oba_correction_eV": 0.133, "nearest_atoms": ["W -0.37 -0.34 -0.99", "O 0.76 1.12 -1.55", "O 1.27 -1.37 -0.54", "O -0.94 -1.77 -2.28", "O -1.61 0.78 0.13", "O -1.52 0.72 -2.50", "Hf 2.23 -0.82 1.28", "O -1.42 -1.82 0.27", "Hf -0.91 2.00 1.79", "O 0.02 1.04 3.39", "O 0.87 -2.11 2.02", "O 0.92 2.84 1.90", "O 2.74 0.70 2.65", "O 3.13 0.78 0.07"], "next_state_found": {"method": "HSE06", "higher_by_eV": {"HSE06": 0.09}, "net_spin_μB": 0, "structure": "One W lies on a 7-fold site of Hf, with 6 O at 1.83 to 2.25 Å. A 3-fold site of O is empty, 2.15 Å from the W."}}, {"method": "HSE06", "charge": 1, "stable_for_fermi_levels_eV": [3.24, 3.73], "net_spin_μB": 1, "structure": "One W lies on a 7-fold site of Hf, with 6 O at 1.93 to 2.21 Å. A 4-fold site of O is empty, 2.12 Å from the W. Its largest moments, in μB, are 0.83 on W.", "energy_eV": {"HSE06": 5908.643}, "of_which_Kumagai_Oba_correction_eV": -0.03, "nearest_atoms": ["W 0.77 -0.53 -0.50", "O 1.94 0.84 -1.20", "O 1.47 0.04 1.32", "O 2.44 -1.69 -0.15", "O 0.17 -1.98 -1.84", "O -0.32 0.44 -2.02", "Hf -1.42 2.02 -0.95", "O -0.25 -2.07 0.71", "Hf 0.41 1.58 2.11", "Hf -1.87 -1.07 1.70", "O -0.34 2.94 0.70", "O -1.17 0.46 2.99", "O -3.10 0.89 -1.21", "O -3.52 0.11 1.37", "O -2.61 -1.70 -0.18"], "next_state_found": {"method": "HSE06", "higher_by_eV": {"HSE06": 0.11}, "net_spin_μB": 1, "structure": "One W lies on a 7-fold site of Hf, with 6 O at 1.97 to 2.20 Å. A 3-fold site of O is empty, 2.11 Å from the W. Its largest moments, in μB, are 1.09 on W, -0.12 on Hf and -0.11 on Hf."}}, {"method": "HSE06", "charge": 0, "stable_for_fermi_levels_eV": [3.73, 4.65], "net_spin_μB": 2, "structure": "One W lies on a 7-fold site of Hf, with 6 O at 2.06 to 2.18 Å. A 4-fold site of O is empty, 2.04 Å from the W. Its largest moments, in μB, are 1.57 on W and 0.10 on O.", "energy_eV": {"HSE06": 5912.375}, "of_which_Kumagai_Oba_correction_eV": 0, "nearest_atoms": ["W 0.74 -0.53 -0.46", "O 2.00 0.90 -1.24", "O 1.56 0.09 1.32", "O 2.48 -1.69 -0.20", "Hf -1.36 1.99 -0.96", "O -0.32 0.44 -2.07", "O 0.18 -2.03 -1.93", "O -0.23 -2.12 0.67", "Hf 0.43 1.58 2.07", "Hf -1.82 -1.05 1.65", "O -0.29 2.97 0.68", "O -1.14 0.47 2.98", "O -3.08 0.90 -1.23", "O -3.49 0.10 1.36", "O -2.58 -1.70 -0.21"], "next_state_found": {"method": "HSE06", "higher_by_eV": {"HSE06": 0.18}, "net_spin_μB": 2, "structure": "One W lies on a 7-fold site of Hf, with 6 O at 2.04 to 2.16 Å. A 4-fold site of O is empty, 2.07 Å from the W. Its largest moments, in μB, are 1.61 on W."}}, {"method": "HSE06", "charge": -1, "stable_for_fermi_levels_eV": [4.65, 4.85], "net_spin_μB": 3, "structure": "One W lies 0.50 Å from a 7-fold site of Hf, with 5 O at 2.02 to 2.67 Å. A 3-fold site of O is empty, 1.64 Å from the W. Its largest moments, in μB, are 2.14 on W, 0.15 on O, 0.13 on O and 0.13 on O.", "energy_eV": {"HSE06": 5917.028}, "of_which_Kumagai_Oba_correction_eV": 0.201, "nearest_atoms": ["W -0.30 -0.26 -0.72", "Hf -0.87 1.75 1.39", "O 1.35 -1.42 -0.90", "O 0.71 1.12 -1.87", "Hf 2.05 -0.82 0.98", "O -2.08 0.76 -0.17", "O -1.49 -1.92 0.03", "O -0.08 1.05 3.22", "O -1.13 -1.89 -2.67", "O 0.87 2.81 1.66", "O 0.84 -2.29 1.72", "O -1.68 0.77 -2.94", "O 2.68 0.65 2.38"], "next_state_found": {"method": "HSE06", "higher_by_eV": {"HSE06": 0.12}, "net_spin_μB": 1, "structure": "One W lies on a 7-fold site of Hf, with 6 O at 2.02 to 2.26 Å. A 4-fold site of O is empty, 1.88 Å from the W. Its largest moments, in μB, are 0.83 on W."}}, {"method": "HSE06", "charge": -2, "stable_for_fermi_levels_eV": [4.85, 4.99], "net_spin_μB": 2, "structure": "One W lies 0.67 Å from a 7-fold site of Hf, with 4 O at 2.06 to 2.18 Å and 2 Hf at 2.75 to 2.77 Å. A 3-fold site of O is empty, 1.47 Å from the W. Its largest moments, in μB, are 1.27 on W, 0.13 on O and 0.11 on Hf.", "energy_eV": {"HSE06": 5921.875}, "of_which_Kumagai_Oba_correction_eV": 0.579, "nearest_atoms": ["W -0.27 -0.23 -0.64", "Hf -0.87 1.67 1.28", "Hf 1.96 -0.83 0.85", "O 0.67 1.08 -1.92", "O 1.33 -1.47 -1.01", "O -1.48 -1.92 -0.04", "O -2.18 0.74 -0.25", "O -0.11 1.02 3.16", "O 0.84 2.79 1.60", "O 0.84 -2.36 1.64", "O -1.17 -1.94 -2.78", "O 2.66 0.62 2.31", "O -1.73 0.75 -3.03"], "next_state_found": {"method": "HSE06", "higher_by_eV": {"HSE06": 0.03}, "net_spin_μB": 0, "structure": "One W lies 0.67 Å from a 7-fold site of Hf, with 4 O at 2.00 to 2.17 Å and 2 Hf at 2.68 to 2.78 Å. A 3-fold site of O is empty, 1.47 Å from the W."}}, {"method": "HSE06", "charge": -3, "stable_for_fermi_levels_eV": [4.99, 5.68], "net_spin_μB": 1, "structure": "One W lies 0.69 Å from a 7-fold site of Hf, with 4 O at 2.07 to 2.19 Å and 2 Hf at 2.65 to 2.70 Å. A 3-fold site of O is empty, 1.45 Å from the W. Its largest moments, in μB, are 0.73 on W.", "energy_eV": {"HSE06": 5926.86}, "of_which_Kumagai_Oba_correction_eV": 1.128, "nearest_atoms": ["W -0.29 -0.22 -0.63", "Hf -0.82 1.60 1.23", "Hf 1.90 -0.79 0.83", "O 1.32 -1.46 -1.02", "O 0.68 1.06 -1.98", "O -1.47 -1.98 -0.10", "O -2.22 0.75 -0.29", "O -0.08 1.02 3.16", "O 0.87 2.80 1.59", "O 0.88 -2.40 1.62", "O -1.16 -1.96 -2.81", "O 2.67 0.62 2.30", "O -1.72 0.74 -3.06"], "next_state_found": {"method": "HSE06", "higher_by_eV": {"HSE06": 0.52}, "net_spin_μB": 1, "structure": "One W lies 0.71 Å from a 7-fold site of Hf, with 4 O at 2.10 to 2.21 Å and 1 Hf at 2.68 Å. A 3-fold site of O is empty, 1.43 Å from the W. Of the host's other atoms, these have drawn apart: Hf–O from 2.16 to 2.88 Å. Its largest moments, in μB, are 0.78 on W."}}, {"method": "HSE06", "charge": -4, "stable_for_fermi_levels_eV": null, "net_spin_μB": 0, "structure": "One W lies 0.71 Å from a 7-fold site of Hf, with 4 O at 2.12 to 2.25 Å and 2 Hf at 2.56 to 2.64 Å. A 3-fold site of O is empty, 1.44 Å from the W.", "energy_eV": {"HSE06": 5932.541}, "of_which_Kumagai_Oba_correction_eV": 1.844}, {"method": "HSE06", "charge": -5, "stable_for_fermi_levels_eV": null, "net_spin_μB": 1, "structure": "One W lies 0.80 Å from a 7-fold site of Hf, with 4 O at 2.08 to 2.26 Å and 2 Hf at 2.82 to 2.83 Å. A 4-fold site of O is empty, 1.52 Å from the W. Its largest moments, in μB, are 0.28 on Hf, 0.18 on Hf and 0.14 on Hf.", "energy_eV": {"HSE06": 5939.248}, "of_which_Kumagai_Oba_correction_eV": 2.722}, {"method": "HSE06", "charge": -6, "stable_for_fermi_levels_eV": null, "net_spin_μB": 0, "structure": "One W lies between the sites, with 3 O at 2.15 to 2.36 Å and 3 Hf at 2.65 to 2.75 Å. A 7-fold site of Hf is empty, 1.07 Å from the W. A 4-fold site of O is empty, 1.24 Å from the W. The two empty sites are 2.14 Å apart.", "energy_eV": {"HSE06": 5945.553}, "of_which_Kumagai_Oba_correction_eV": 3.889}], "search": {"charges_tried": [-6, -5, -4, -3, -2, -1, 0, 1, 2, 3, 4, 5], "r2SCAN_relaxations_in_the_small_cell": 672, "r2SCAN_relaxations_in_the_main_cell": 69, "HSE06_relaxations": 37}, "host_crystal": {"lattice": "relaxed in r²SCAN", "primitive_cell_Å": ["5.1140 0.0000 -0.0063", "0.0000 5.1815 0.0000", "-0.8642 0.0000 5.2243"], "atoms_Å": ["Hf 0.8923 0.2168 1.5230", "Hf 3.3574 4.9648 3.6950", "Hf 3.7896 2.8075 1.0828", "Hf 0.4602 2.3740 4.1351", "O -0.1845 3.8465 2.7241", "O 4.4343 1.3350 2.4938", "O 4.0022 1.2557 5.1060", "O 0.2476 3.9258 0.1120", "O 1.6318 0.8613 3.4243", "O 2.6180 4.3202 1.7937", "O 2.1859 3.4521 4.4058", "O 2.0639 1.7294 0.8121"], "static_permittivity_in_r2SCAN_xx_yy_zz": [19.8, 18.3, 15.0], "supercells": {"small": {"atoms": 96, "nearest_image_Å": 10.6}, "main": {"atoms": 144, "nearest_image_Å": 12.4, "matrix": [[-1, 2, -1], [1, 2, 1], [2, -1, -1]], "k_point": [0.23, -0.23, -0.208]}, "large": {"atoms": 288, "nearest_image_Å": 15.9}}}, "notes_on_the_results": {"notes_with_values_in_HSE06_unless_they_name_another_method": ["W_Hf–v_O(+2) has another spin within 0.1 eV, so its spin is undecided.", "W_Hf–v_O(-2) has another spin within 0.1 eV, so its spin is undecided.", "W_Hf–v_O(-3) has more electrons than such parts usually hold, near the conduction band, so some may be the host's own.", "W_Hf(-3) has more electrons than such parts usually hold, near the conduction band, so some may be the host's own.", "W_Hf(-4) has a state in which atoms of the host have left their sites, which isn't counted, whether the host or a guest holds the further electrons. It would lie under the more positive charges for a Fermi level above 5.49 eV.", "v_O(-2) has another spin within 0.1 eV, so its spin is undecided.", "In HSE06 the host traps a hole by itself, 0.10 eV from the band's edge, so a further one that a defect holds no more than 0.05 eV deeper isn't counted."]}, "run_times": ["search of many r²SCAN relaxations, four at a time, in the small cell, 17 runs (95 to 96 atoms): 2,069 to 7,056 s each on 16 vCPUs (AMD EPYC, Intel Xeon).", "r²SCAN relaxation, in the main cell, 78 runs: 79 to 503 s each on 8 vCPUs (AMD EPYC, Intel Xeon).", "HSE06 band edges, in the primitive cell (12 atoms): 17 s on 32 vCPUs (AMD EPYC).", "r²SCAN band edges, in the primitive cell, 2 runs (12 atoms): 8 to 42 s each on 32 vCPUs (AMD EPYC).", "HSE06 relaxation, in the main cell, 38 runs: 7 to 42 s each on one H100.", "r²SCAN relaxation, in the large cell: 94 s on 32 vCPUs (AMD EPYC).", "r²SCAN relaxation, in the large cell, 9 runs: 8 to 15 s each on one H100.", "PBE0 relaxation, in the main cell, 10 runs: 7 to 19 s each on one H100.", "PBE0 band edges, in the primitive cell (12 atoms): 15 s on 32 vCPUs (AMD EPYC)."]}